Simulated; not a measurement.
{"formula": "AcPaS4", "space_group": "P4/mmm", "property": "lattice thermal conductivity", "of": {"temperature_K": 600}, "method": {"name": "the phonons' Boltzmann equation with three-phonon, four-phonon and isotope scattering, and wave-like tunnelling between branches, on forces from r²SCAN+rVV10", "program": "The DFT code, phono3py 4.13 and FourPhonon 1.3, with our own scripts for the force constants", "known_error": "In our test of r²SCAN near 300 K on 7 crystals with such strongly damped phonons, it was typically a factor of 1.4 from the measured value, and mostly too low."}, "notes": ["The crystal is taken as perfectly ordered, and any mixing of its elements on one kind of site, as in a solid solution, would usually lower the conductivity, and greatly if their masses differ widely.", "The conductivity is a mean over directions, for the perfect lattice as it is at 0 K, whether or not that survives to this temperature.", "The force constants were fitted to the forces in 108 randomly displaced supercells, with Born charges found by perturbation theory with r²SCAN.", "The strongest bonds set the cubic forces' share, which says little of a loosely held atom.", "The carriers' medians are weighted by the heat that each mode carries, and that of the free path needn't be the product of the other two. These medians follow whichever modes still carry the heat, so more scattering can raise them.", "Branches are counted from the lowest at each wavevector.", "The phonons' mesh has 2,025 wavevectors, and a listed mode's share of the heat is that of all its equivalent wavevectors together. The modes nearest Γ also stand for the longer waves that the mesh misses, so their shares, and those of the lowest frequencies, depend on the mesh.", "Tunnelling between branches is in the conductivity, and is left out of the shares of the heat and of the medians.", "Ac and Pa are each taken as one isotope, and the defects that radioactive decay leaves in a real crystal, which lower its conductivity, are left out.", "Wavevectors q are in the reciprocal axes of the conventional cell.", "The vibrations are calculated without spin–orbit coupling, which can shift them with such heavy atoms.", "The remaining notes are on the crystal's structure and ground state.", "Few compounds of Pa have been made, so a missing competing phase is likelier than usual.", "With spin–orbit coupling a gap in r²SCAN+rVV10 is usually too narrow, so it needn't be nearer the real one than the gap without."], "caution": "Some of these results are doubtful; see the notes after them.", "structure": {"cell": {"a": 4.68, "c": 6.83}, "sites": [["Ac", "1a", 0, 0, 0], ["Pa", "1d", 0.5, 0.5, 0.5], ["S", "4i", 0, 0.5, 0.2748]], "relaxed_in": "r²SCAN+rVV10", "starting_structure": "a calculated one from the Alexandria database"}, "values": {"conductivity_W_per_m_K": 2.4, "conductivity_by_axis_W_per_m_K": {"a": 2.7, "b": 2.7, "c": 1.8}, "isotopically_pure_conductivity_W_per_m_K": 2.4, "conductivity_in_100_nm_grains_W_per_m_K": 1.9, "conductivity_by_axis_within_one_100_nm_grain_W_per_m_K": {"a": 2.2, "b": 2.2, "c": 1.3}, "frequency_below_which_heat_is_carried_in_100_nm_grains_cm-1": {"50%": 59, "90%": 211}, "percent_of_heat_by_the_lowest_three_branches_in_100_nm_grains": 58, "lattice_thermal_diffusivity_mm2_per_s": 1.5, "isochoric_heat_capacity_MJ_per_m3_K": 1.63, "heat_carriers": {"median_free_path_nm": 12, "median_speed_km_per_s": 2.6, "median_lifetime_ps": 5.3, "percent_of_heat_capacity_that_carries_half_the_heat": 1.7}, "frequency_below_which_heat_is_carried_cm-1": {"50%": 48, "90%": 200}, "percent_of_heat_by_frequency_cm-1": {"0 to 25": 20, "25 to 50": 33, "50 to 75": 17, "75 to 100": 9, "100 to 125": 2, "125 to 150": 2, "150 to 175": 3, "175 to 200": 5, "200 to 225": 4, "225 to 250": 3, "over 250": 3}, "percent_of_heat_by_branch": {"1": 17, "2": 29, "3": 22, "4": 7, "5": 5, "6": 1, "7 to 18": 20}, "modes_that_carry_the_most_heat": [{"branch": 2, "at": "q = (1/15, 0, 0)", "equivalent_wavevectors": 4, "frequency_cm-1": 14, "speed_km_per_s": 2.9, "lifetime_ps": 130, "percent_of_heat": 4.9}, {"branch": 3, "at": "q = (0, 0, 1/9)", "equivalent_wavevectors": 2, "frequency_cm-1": 26, "speed_km_per_s": 4.8, "lifetime_ps": 60, "percent_of_heat": 3.6}, {"branch": 3, "at": "q = (1/15, 0, 0)", "equivalent_wavevectors": 4, "frequency_cm-1": 21, "speed_km_per_s": 4.3, "lifetime_ps": 29, "percent_of_heat": 2.4}, {"branch": 3, "at": "q = (1/15, 0, 1/9)", "equivalent_wavevectors": 8, "frequency_cm-1": 29, "speed_km_per_s": 4.1, "lifetime_ps": 16, "percent_of_heat": 2.4}, {"branch": 3, "at": "q = (1/15, 1/15, 0)", "equivalent_wavevectors": 4, "frequency_cm-1": 32, "speed_km_per_s": 4.7, "lifetime_ps": 26, "percent_of_heat": 2.2}, {"branch": 2, "at": "q = (1/15, 1/15, 1/9)", "equivalent_wavevectors": 8, "frequency_cm-1": 23, "speed_km_per_s": 3.0, "lifetime_ps": 34, "percent_of_heat": 2.2}, {"branch": 2, "at": "q = (1/15, 0, 1/9)", "equivalent_wavevectors": 8, "frequency_cm-1": 18, "speed_km_per_s": 2.7, "lifetime_ps": 27, "percent_of_heat": 1.7}, {"branch": 1, "at": "q = (1/15, 0, 1/9)", "equivalent_wavevectors": 8, "frequency_cm-1": 15, "speed_km_per_s": 2.6, "lifetime_ps": 26, "percent_of_heat": 1.5}], "heat_capacity_weighted_anharmonic_linewidth_percent_of_frequency": 7.0, "cubic_forces_at_classical_thermal_displacements_percent_of_harmonic": 24, "four_phonon_percent_of_heat_carrying_phonons_scattering": 9, "tunnelling_percent_of_conductivity": 11}, "ground_state": {"method": "r²SCAN+rVV10", "program": "dft", "energy_above_hull_meV_per_atom": 24, "magnetic_order": "none"}, "notes_on_the_results": {"notes": ["The conductivity would be 9% higher without four-phonon scattering, and unchanged in the relaxation-time approximation.", "Our own correction for the longest sound waves, which phono3py's mesh samples poorly, gives 8% of the conductivity.", "The grains' walls are taken to scatter every phonon. The conductivity in grains includes 0.27 W/(m K) of tunnelling, which was calculated again with the walls' scattering added to the modes' widths. The values by axis within one grain include tunnelling.", "Tunnelling isn't calculated again for the mean values without four-phonon scattering and with one isotope of each element, but is held at 0.27 W/(m K).", "By the fitted force constants, the lowest optical mode at Γ is 67 cm⁻¹, moving the atoms mostly perpendicular to c, with 51% of its kinetic energy on Pa and 47% on Ac; and the lowest mode of the waves that double the cell, at Z, is 27 cm⁻¹, moving the atoms mostly perpendicular to c, with 77% of its kinetic energy on Ac and 23% on S. Under 40 cm⁻¹ the fit can be off by tens of cm⁻¹, and can hide a weak instability. A mode can be low because its atoms are heavy, so these shares needn't show which atom is held most loosely.", "At 600 K its phonons are strongly damped. Heat then also shifts their frequencies, which is left out, and can change the value by a third or more.", "A separate calculation of its harmonic spectrum, by frozen waves, found no imaginary mode at its own wavevectors.", "The remaining notes are on the crystal's structure and ground state.", "At its size, the gap in r²SCAN+rVV10 is typically 20 to 40% too narrow, by our tests, and can be under half the real one."]}, "run_times": {"this_property": ["Drawing of randomly displaced supercells: 1 s on 4 vCPUs (AMD EPYC).", "r²SCAN+rVV10 single point, 78 runs: from 95 s (18 atoms, 12 k-points) to 5.4 min (30 atoms, 8 k-points) on 4 vCPUs (Intel Xeon), summing to 4.0 h.", "r²SCAN+rVV10 single point, 34 runs: from 27 s to 3.5 min (both of those: 30 atoms, 9 k-points) on 16 vCPUs, summing to 43 min.", "r²SCAN DFPT permittivity and Born charges with their ground state (6 atoms, 256 k-points, 256-point k-mesh for the field's response in a reduced basis, 864-point k-mesh for the sum of the electric susceptibility): 71 s on 16 vCPUs (Intel Xeon).", "phono3py and FourPhonon, phonon Boltzmann transport with three-phonon scattering and randomly sampled four-phonon processes, after a fit of force constants to given forces (6 atoms, 2,025 three-phonon q-points): 3.8 min on 16 vCPUs (AMD EPYC).", "Together these used 29 vCPU-hours."]}}